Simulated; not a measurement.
{"formula": "IrGa3", "space_group": "P4_2/mnm", "property": "Seebeck coefficient against doping and temperature", "of": {"carriers": "electrons"}, "method": {"name": "Boltzmann equation at a constant relaxation time, on HSE06's bands with spin–orbit coupling, as our own script fitted them to its levels and r²SCAN's", "program": "The DFT code and BoltzTraP2 26.3.1", "known_error": "In our tests on five undoped semimetals at 300 K, it had the wrong sign in two, and missed the measured coefficients by 8 to 79 μV/K, while it gave another, Fe₂VAl, a false gap of about 1 eV. In later tests with the DFT code on ScAs and WSi₂, whose bands overlap by over 1 eV, it had the right signs, and missed their small coefficients by up to 7 μV/K. In our tests on 16 doped crystals with gaps under 1 eV in r²SCAN, it missed 66 measured coefficients by 20 μV/K in the median, and nine in ten by under 70."}, "notes": ["BoltzTraP2 interpolated the bands from 273 k-points that symmetry leaves distinct, and misses further points near the edges by about 1 meV.", "Each mass is that of one parabolic band with as many electrons and the same conductivity or Seebeck coefficient. Those are of the electrons alone, and count the undoped crystal's own among them.", "The values without an axis are for grains of all orientations side by side.", "While one sign of carrier conducts, the coefficient depends on how the relaxation time changes with energy, and not on its length. The second set of values has scattering in proportion to the density of states, which in doped crystals missed measurements by more, nearly always falling short, and sometimes had the wrong sign. Among undoped semimetals it had the measured sign in CoSi, NbP, NbAs, TaAs and ScAs, but on r²SCAN's bands not in Fe₂VAl.", "Doping only moves the Fermi level in the static crystal's bands, which is crude at 10²¹ per cm³. Phonon drag and polarons are left out, and whether the crystal can be so doped or so heated isn't calculated.", "The remaining notes are on the crystal's structure and ground state.", "In an intermetallic compound, boride, carbide or silicide of a transition metal, the gap in r²SCAN can be too wide as well as too narrow.", "With spin–orbit coupling a gap in r²SCAN is usually too narrow, so it needn't be nearer the real one than the gap without."], "caution": "Some of these results are doubtful; see the notes after them.", "structure": {"cell": {"a": 6.519, "c": 6.61}, "sites": [["Ir", "4f", 0.1603, 0.1603, 0], ["Ga", "4c", 0, 0.5, 0], ["Ga", "8j", 0.3623, 0.3623, 0.2414]], "relaxed_in": "r²SCAN", "starting_structure": "a calculated one from the Materials Project"}, "values": {"net_doping_per_cm3": [1e+18, 1e+19, 1e+20, 1e+21], "seebeck_coefficient_microvolt_per_K": {"300 K": [36, 2, -43, null], "600 K": [28, 14, -73, null], "900 K": [1, -6, -70, -106]}, "seebeck_coefficient_with_scattering_by_density_of_states_microvolt_per_K": {"300 K": [-55, -47, -2, null], "600 K": [-47, -45, -14, null], "900 K": [-39, -38, -25, -31]}, "seebeck_coefficient_by_axis_microvolt_per_K": {"a": {"300 K": [-50, -60, -41, null], "600 K": [-71, -76, -87, null], "900 K": [-102, -104, -124, -106]}, "c": {"300 K": [128, 83, -47, null], "600 K": [124, 108, -51, null], "900 K": [94, 86, -5, -106]}}, "conductivity_over_relaxation_time_1e18_per_ohm_m_s": {"300 K": [2.3, 2.4, 6.6, null], "600 K": [4.9, 4.9, 6.8, null], "900 K": [8.4, 8.4, 9.4, 45]}, "conductivity_over_relaxation_time_by_axis_1e18_per_ohm_m_s": {"a": {"300 K": [1.8, 2.0, 6.3, null], "600 K": [3.6, 3.7, 6.2, null], "900 K": [6.0, 6.1, 7.8, 41]}, "c": {"300 K": [3.4, 3.1, 7.1, null], "600 K": [7.5, 7.2, 7.9, null], "900 K": [13, 13, 13, 54]}}, "undoped_seebeck_coefficient_microvolt_per_K": {"300 K": 39, "600 K": 30, "900 K": 2}, "undoped_seebeck_coefficient_with_scattering_by_density_of_states_microvolt_per_K": {"300 K": -56, "600 K": -48, "900 K": -39}, "undoped_seebeck_coefficient_by_axis_microvolt_per_K": {"a": {"300 K": -49, "600 K": -71, "900 K": -101}, "c": {"300 K": 132, "600 K": 126, "900 K": 95}}, "undoped_conductivity_over_relaxation_time_1e18_per_ohm_m_s": {"300 K": 2.3, "600 K": 4.9, "900 K": 8.4}, "undoped_conductivity_over_relaxation_time_by_axis_1e18_per_ohm_m_s": {"a": {"300 K": 1.8, "600 K": 3.6, "900 K": 6.0}, "c": {"300 K": 3.4, "600 K": 7.5, "900 K": 13}}, "undoped_carriers_of_each_sign_per_cm3": {"300 K": 1.7e+19, "600 K": 4.6e+19, "900 K": 9.7e+19}, "fermi_level_above_the_conduction_band_bottom_eV": {"300 K": [0.11, 0.13, 0.27, null], "600 K": [0.16, 0.17, 0.26, null], "900 K": [0.2, 0.21, 0.26, 0.56]}, "conductivity_mass_in_electron_masses": {"300 K": [0.3, 0.31, 0.43, null], "600 K": [0.39, 0.4, 0.47, null], "900 K": [0.49, 0.49, 0.52, 0.63]}, "seebeck_mass_in_electron_masses": {"300 K": [0.23, 0.24, 0.32, null], "600 K": [0.31, 0.32, 0.4, null], "900 K": [0.5, 0.5, 0.59, 1.3]}, "highest_power_factor_over_relaxation_time_1e10_W_per_m_K2_s": {"300 K": 8.3, "600 K": 27, "900 K": 51}, "doping_at_that_power_factor_per_cm3": {"300 K": 9e+20, "600 K": 9e+20, "900 K": 1e+21}, "seebeck_coefficient_at_that_power_factor_microvolt_per_K": {"300 K": -46, "600 K": -80, "900 K": -106}, "overlap_of_these_bands_eV": 0.07}, "ground_state": {"method": "r²SCAN", "program": "dft", "energy_above_hull_meV_per_atom": 31, "magnetic_order": "none"}, "notes_on_the_results": {"notes": ["The bands are r²SCAN's, corrected by a fit to HSE06's own levels at 48 k-points. Near the edges the fit misses a point that is left out of it by about 6 meV, on average.", "The bands have an overlap of 0.07 eV, against a gap of 0.01 eV in r²SCAN with spin–orbit coupling. A narrow gap or an overlap can change much with the method, and these results with it.", "Within 0.3 eV of their bottom, the conduction bands have minima at Γ (one valley).", "The undoped crystal's own electrons and holes change the coefficient by 10 μV/K or more up to 10¹⁹ per cm³ at 300 K, up to 10²⁰ at 600 K and up to 10²⁰ at 900 K, and the second set's often at heavier doping and lower temperature too. Those values, of which some even have their sign reversed, hang on the overlap, and on giving electrons and holes the same relaxation time.", "The undoped values hang on the overlap, and the coefficient above all on the assumption that electrons and holes have the same relaxation time. At 300, 600 and 900 K the two sets disagree even in its sign, so the bands alone don't settle it.", "A null Seebeck coefficient at one doping is where the Fermi level would lie over 0.5 eV beyond the overlap, which wasn't calculated.", "The highest power factor is sought among the dopings of 10¹⁷ to 10²¹ per cm³ that give the coefficient the carriers' own sign, and leave the Fermi level within 0.5 eV of the overlap. At 600 and 900 K it is still rising at one of those limits. At 300 and 600 K its coefficient is under 100 μV/K in size, so the carriers' own conduction of heat would leave a poor thermoelectric.", "The remaining notes are on the crystal's structure and ground state.", "Another structure of this formula, one built by analogy with a form of IrIn₃, in space group Pnma, lies 23 meV per atom below the crystal.", "Spin–orbit coupling takes the ground state's density of states at the Fermi level from 0.00 to 0.03 per eV per atom."]}, "run_times": {"this_property": ["r²SCAN+SOC single point with band energies, 9 runs (16 atoms, 5×5×5 k-mesh): from 15 s (bands at 4 k-points) to 44 s (bands at 49 k-points) on 16 vCPUs (AMD EPYC), summing to 4.5 min.", "Gaussian-process model of a hybrid's correction to the bands, 4 runs: 1 to 2 s each on 4 vCPUs (Intel Xeon), summing to 6 s.", "HSE06+SOC single point with band energies, 7 runs (16 atoms, 3×3×3 k-mesh, bands at 6 k-points, light settings): 73 to 94 s each on 32 vCPUs (AMD EPYC), summing to 9.8 min.", "BoltzTraP2, band interpolation and Boltzmann transport (16 atoms, 8 bands, 273 irreducible k-points): 6 s on 4 vCPUs (Intel Xeon).", "BoltzTraP2, band interpolation and search for valleys (16 atoms, 8 bands, 273 irreducible k-points): 5 s on 4 vCPUs (Intel Xeon).", "Together these used 6.5 vCPU-hours."]}}